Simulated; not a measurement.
{"property": "binding of a point defect to a dislocation", "host": "GaP", "host_structure": "zinc-blende", "dislocation": "Lomer edge dislocation", "burgers_vector": "1/2⟨110⟩, 3.86 Å long", "line": "⟨110⟩", "glide_plane": "{001}", "core": "P core", "form": "5/7 ring (rings as seen along the line)", "defect": "interstitial F", "series": ["Interstitials at the Lomer edge dislocation (P core) in GaP, by defect", "Interstitial F at the dislocations of GaP, by dislocation"], "definition": "The defect's energy in the perfect crystal less that at its best place found at the core, each over the same cell without it, so that a positive value means attraction. The defect is defined by the atoms added and removed, and may take any shape. The main value has the Fermi level at the middle of each method's own gap, and on each side the charge that HSE06 makes stable there, among those found. The cores' own bands keep their filling.", "cell": "A periodic cell of 560 atoms, 15.4 Å long along the line, has two straight dislocations of opposite sign. Each lies 19 Å from the nearest other, and the cell was strained to cancel its mean stress, except along the line. The two cores are chemically unlike, and can carry opposite charges, which shifts each one's electrostatic potential. One dislocation takes the defect.", "method": "Plane-wave PAW DFT in our DFT code, at 0 K, with no vibrations or spin–orbit coupling. Every run has a cutoff of 330 eV (the middle of its fade, and below the program's default for many elements) and Gaussian smearing of 0.01 eV. r²SCAN relaxed the structures, at its own lattice. The values in HSE06 and a dielectric-dependent r²SCAN hybrid (10.7% exact exchange, which is 1/ε∞ in r²SCAN) are single points on those. Each supercell's energy follows our DFT code's search for lower electronic states, magnetic ones included. The reference is a perfect supercell of 576 atoms with the same length along the line. Forces are under 0.02 eV/Å, at the k-point (¼, ¼, ¼). Charged cells have Kumagai and Oba's correction, with r²SCAN's static permittivity (a mean of 11.4), and the two cells are aligned by the potential at the atoms farthest from the cores. A charge counts only where our own test finds its carriers bound to the defect, and not spread through the cell or along a core. A carrier that only a hybrid's own relaxation would trap is missed.", "search": "At the core the learned potential PET-MAD made 96 relaxations, from unlike hollows and other places and from random leaps. At each charge of the main search another learned potential relaxed 76 starts. DFT relaxed 12 structures: the lowest of those, and at other charges its own lowest and some with a bond opened. The perfect crystal was searched likewise, with 12 in DFT.", "known_errors": "This kind of calculation missed its small check against measurements. In Si, r²SCAN binds neutral O 44% and neutral B 90% more strongly than measured, and neutral Au 53% more weakly, though measurements average over sites. A weaker check of sites, mostly against images of nitride alloys, passed with 9 of 10: in eight cases in GaN, AlN and diamond (four from one experiment) r²SCAN puts the solute on the observed side of the core, as its size alone would, and in GaN it picks the dislocation that gathers more Al, but not the one that gathers more Mg. Binding energies in other hosts, and the charge levels, are unchecked. In 15 repeats, a cell with 1.8 times the atoms changed r²SCAN's binding by 0.025 eV (3%) on average, and by up to 0.08 eV (20%) for a charged dopant in GaAs. In 5, a longer line changed it by 0.016 eV (1%) on average. In 29 random cases, two searches from different seeds, one twice as wide and neither with exchanges of atoms, gave main values within 0.05 eV in 25. For a vacancy and an interstitial in SiC they differed by 0.6 and 0.7 eV (19 and 66%). In 6 cases the energy at some charge differed by over 0.1 eV, so the other charges and the levels are less sure. On 67 bindings in 14 semiconductors, r²SCAN in VASP differed by 0.024 eV (2%) on average, and at most by 0.18 eV (43%), for Cu in InP. That leaves out five in which VASP ended in another spin state, and those in which it gave no value. In 58 tests of r²SCAN, PBEsol and RPBE on small cells, these settings gave forces within 0.5% of those at 600 eV with the default cores.", "doubts": ["A charged defect's binding here includes the electrostatic potential of a charged line, which depends on the distance to the other core, and in a real crystal on its screening.", "Some of these results are doubtful; see the notes after them."], "charge": {"at_the_core": -1, "in_the_perfect_crystal": -1}, "binding_energy_eV": {"r²SCAN": 1.54, "HSE06": 1.53, "dielectric-dependent r²SCAN hybrid": 1.58}, "agreement": "All find attraction. They span 0.05 eV, or 3% of their mean size.", "by_charge": {"+3": {"r²SCAN at the core": "not calculated", "r²SCAN in the perfect crystal": "leaves holes in a band"}, "+1": {"r²SCAN at the core": "leaves holes in a band", "r²SCAN in the perfect crystal": "1 P + 1 Ga at 1.68–2.00 Å, 0.0 μB"}, "0": {"r²SCAN at the core": "leaves holes in a band", "r²SCAN in the perfect crystal": "2 Ga at 1.89–2.36 Å, 1.0 μB, and metastable, as freeing carriers to a band gains 0.55 eV"}, "−1": {"r²SCAN at the core": "1 Ga at 1.93 Å, 0.0 μB", "r²SCAN in the perfect crystal": "4 Ga + 6 P at 2.26–2.81 Å, 0.0 μB", "binding_eV": {"r²SCAN": 1.54, "HSE06": 1.53}}, "−2": {"r²SCAN at the core": "1 Ga at 1.93 Å, 1.0 μB, but not stable while the clean core is neutral, so the core itself may hold these carriers", "r²SCAN in the perfect crystal": "not calculated"}, "−3": {"r²SCAN at the core": "leaves electrons in a band", "r²SCAN in the perfect crystal": "not calculated"}}, "charge_levels": {"about": "Transitions between the charges that count, in eV above the perfect crystal's valence edge, so with no shallow, hydrogen-like ones. HSE06 has only the charges that r²SCAN makes stable, or nearly so, in or near its gap, at the core or in the crystal. The core's are given only within the window in which the clean core stays neutral, as judged by the clean array's bands and by opening a bond to trap two carriers.", "r²SCAN": {"crystal's_gap": 1.85, "in_the_perfect_crystal": {"+1/−1": 0.22}, "window": [0.34, 1.14], "at_the_core": "none found", "binding_eV_with_the_Fermi_level_at_the_window's_ends": [1.54, 1.54]}, "HSE06": {"crystal's_gap": 2.23, "in_the_perfect_crystal": {"+1/−1": 0.55}, "window": [0.37, 1.59], "at_the_core": "none found", "binding_eV_with_the_Fermi_level_at_the_window's_ends": [1.17, 1.53]}}, "by_place": {"about": "r²SCAN's binding at each unlike place that it relaxed, with the charge −1 there and in the perfect crystal. ", "columns": ["x from the core's middle (Å)", "y", "the clean site's volume (% over the crystal's)", "nearest atoms", "binding (eV)"], "rows": [[0.0, -1.8, 12.4, "1 Ga at 1.93 Å", 1.54], [0.0, -2.1, 11.9, "2 Ga at 2.13 Å", 1.45]]}, "structures_in_r²SCAN": {"about": "Of the main states. Atoms are given in Å from the guest, with z along the line, and at the core y normal to {001}. The crystal's nearest neighbours are 2.36 Å apart. An interstitial's clean site is the six nearest atoms of the clean cell. A Löwdin charge depends on its basis, and suits only a comparison of the two places.", "clean_core": {"period_ang": 3.86, "in_7.71_ang_of_line": {"rings_of_3_4_5_or_7_atoms": {"5": 4, "7": 4}, "atoms_without_their_four_usual_neighbours": {"P bonded to 3 Ga and 1 P": 4}}, "shortest_and_longest_bonds_ang": {"Ga–P": [2.26, 2.55], "P–P": [2.24, 2.24]}, "least_and_greatest_bond_angle_deg": [94, 128]}, "at_the_core": {"ang_from_the_core's_middle": 1.9, "side": "away from the extra half-plane (stretched)", "clean_site's_Voronoi_volume_percent_over_the_crystal's": 12.4, "electron's_potential_energy_at_the_clean_site_over_the_far_atoms'_eV": -0.63, "nearest_atoms": "1 Ga at 1.93 Å", "host_atoms_that_moved_over_0.3_bonds": 1, "Lowdin_charge_e": -0.5, "moment_added_to_the_cell_muB": 0.0, "charge_correction_eV": 0.06, "atoms": ["F 0.00 0.00 0.00", "Ga 1.81 0.66 0.00", "Ga -0.05 -1.65 -1.91", "Ga -0.05 -1.65 1.91", "Ga -2.48 0.96 0.00", "P 2.16 -0.44 -2.02", "P 2.16 -0.44 2.02", "P -2.25 -0.37 -1.96", "P -2.25 -0.37 1.96", "P 1.10 2.88 0.00", "P -0.03 -3.12 0.00", "P -1.15 2.91 0.00"]}, "in_the_perfect_crystal": {"nearest_atoms": "4 Ga + 6 P at 2.26–2.81 Å", "host_atoms_that_moved_over_0.3_bonds": 0, "Lowdin_charge_e": -0.51, "moment_added_to_the_cell_muB": 0.0, "charge_correction_eV": 0.07, "atoms": ["F 0.00 0.00 0.00", "Ga 0.00 2.26 0.00", "Ga -2.13 -0.76 0.00", "Ga 1.07 -0.76 -1.84", "Ga 1.07 -0.76 1.85", "P 1.15 1.62 -1.98", "P -1.14 -1.62 -1.98", "P -2.29 1.62 0.00", "P 1.15 1.62 1.98", "P -1.14 -1.62 1.98", "P 2.29 -1.62 0.00"]}}, "notes_on_the_results": {"doubts": ["So whatever happens over about 5 Å from a core may owe more to the cell than to a lone dislocation."]}, "run_times": ["r²SCAN relaxation of the host alone in the dipole's cell, with a search for lower electronic states, in our DFT code (560 atoms): 37 s on one H200.", "a search of a defect's sites and shapes, with the learned potential PET-MAD, 2 runs (560 to 576 atoms): 433 to 665 s each on 16 vCPUs (AMD EPYC 9755).", "r²SCAN relaxation of the defect in the dipole's cell, with a search for lower electronic states, in our DFT code, 12 runs (561 atoms): 42 to 82 s each on one H100.", "relaxations with a learned potential, and not DFT, 10 runs (561 to 577 atoms): 9 to 23 s each on one shared H100.", "r²SCAN relaxation of the host after the guest has left, in the dipole's cell, with a search for lower electronic states, in our DFT code, 2 runs (560 atoms): 42 to 45 s each on one H100.", "HSE06 single point of the defect in the dipole's cell, with a search for lower electronic states, in our DFT code, 2 runs (561 atoms): 88 to 120 s each on one H100.", "HSE06 single point of the host alone in the dipole's cell, with a search for lower electronic states, in our DFT code (560 atoms): 84 s on one H200.", "r²SCAN relaxation of carriers that the clean core traps, in the dipole's cell, with a search for lower electronic states, in our DFT code, 2 runs (560 atoms): 68 to 69 s each on one H200.", "dielectric-dependent r²SCAN hybrid single point of the defect in the dipole's cell, with a search for lower electronic states, in our DFT code (561 atoms): 111 s on one H100.", "dielectric-dependent r²SCAN hybrid single point of the host alone in the dipole's cell, with a search for lower electronic states, in our DFT code (560 atoms): 104 s on one H200.", "r²SCAN relaxation of the host alone in the perfect supercell, with a search for lower electronic states, in our DFT code (576 atoms): 35 s on one H200.", "r²SCAN relaxation of the defect in the perfect supercell, with a search for lower electronic states, in our DFT code, 12 runs (577 atoms): 40 to 132 s each on one H100.", "HSE06 single point of the defect in the perfect supercell, with a search for lower electronic states, in our DFT code, 2 runs (577 atoms): 93 to 105 s each on one H100.", "HSE06 single point of the host alone in the perfect supercell, with a search for lower electronic states, in our DFT code (576 atoms): 79 s on one H200.", "dielectric-dependent r²SCAN hybrid single point of the defect in the perfect supercell, with a search for lower electronic states, in our DFT code (577 atoms): 122 s on one H100.", "dielectric-dependent r²SCAN hybrid single point of the host alone in the perfect supercell, with a search for lower electronic states, in our DFT code (576 atoms): 112 s on one H200."]}